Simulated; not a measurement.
{"formula": "SrCa2Pd3Pt6", "space_group": "R-3m", "property": "plasma frequency and Fermi velocity", "method": {"name": "r²SCAN", "program": "The DFT code and BoltzTraP2 26.3.1", "known_error": "In our tests on 28 metals, its plasma frequencies missed the measured ones by 13% in the median and were mostly too high, most of all in the magnets Fe and FeSn, at 1.7 and 2.6 times the measured."}, "notes": ["BoltzTraP2 interpolated the bands from 663 irreducible k-points. The sums over the Fermi surface are at 300 K, without spin–orbit coupling. The plasma frequency is Drude's, unscreened. All electrons are taken to have one mean free path λ, which isn't calculated. Correlations that make electrons heavier are left out."], "structure": {"cell": {"a": 5.395, "c": 26.495}, "sites": [["Sr", "3a", 0, 0, 0], ["Ca", "6c", 0, 0, 0.141], ["Pd", "3b", 0, 0, 0.5], ["Pd", "6c", 0, 0, 0.3323], ["Pt", "18h", 0.1653, 0.8347, 0.2482]], "relaxed_in": "r²SCAN", "starting_structure": "a calculated one from the Open Quantum Materials Database"}, "values": {"plasma_frequency_eV": 3.57, "rms_fermi_velocity_1e5_m_per_s": 4.08, "resistivity_times_mean_free_path_1e-16_ohm_m2": 17.6, "lowest_plasma_frequency_eV": 1.83, "highest_plasma_frequency_eV": 4.18, "resistivity_times_mean_free_path_along_best_axis_1e-16_ohm_m2": 13.1, "resistivity_times_mean_free_path_along_worst_axis_1e-16_ohm_m2": 55.5}, "ground_state": {"method": "r²SCAN", "program": "dft", "energy_above_hull_meV_per_atom": 5, "magnetic_order": "none"}, "notes_on_the_results": {"notes": ["The plasma frequency is 4.18 eV in the ab plane and 1.83 along c, with a root mean square of 3.57. On their own k-mesh, these sums have 0.55 states per eV and atom at the Fermi level.", "The resistivity times λ is 13.1 × 10⁻¹⁶ Ω m² in the ab plane and 55.5 along c, with a harmonic mean of 17.6."]}, "run_times": {"this_property": ["r²SCAN single point with band energies (12 atoms, 242 k-points, bands at 48 k-points): 28 s on 4 vCPUs (AMD EPYC).", "r²SCAN single point with band energies, 6 runs (12 atoms, 242 k-points): from 13 s (bands at 98 k-points) to 64 s (bands at 663 k-points) on 16 vCPUs (AMD EPYC), summing to 3.2 min.", "BoltzTraP2, band interpolation and Boltzmann transport, 4 runs (12 atoms, 8 bands): from 5 s (48 irreducible k-points) to 7 s (663 irreducible k-points) on 4 vCPUs (AMD EPYC), summing to 22 s.", "Together these used 55 vCPU-minutes."]}}